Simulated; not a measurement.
{"material": "amorphous SiO₂/largely crystalline HfO₂ with an oxide layer of 75% Zr and 25% Ta", "family": "dipole layers between amorphous silica and largely crystalline hafnia", "design": {"dopant": "Zr", "codopant": "Ta", "share": 25}, "added_cations_1e14_per_cm2": {"Ta": 1.81, "Zr": 5.44}, "method": "Learned potentials made this structure. NEP89 quenched the two films, and PET-MAD relaxed them, and then, with every mass set to 25 u, melted the middle of the stack at 5000 K, held it at 3200 K for 4.5 ps, cooled it to 1400 K in 9 ps and then to 100 K, and relaxed it. r²SCAN at 500 eV (PAW, Γ point, dipole correction) then relaxed it for up to 12 steps, towards 0.12 eV/Å. Atoms tagged 0 stayed where the potentials put them, and those tagged 2 moved as one body. The undoped stacks' and crystalline oxides' values were calculated beforehand in the DFT code, with the same PAW files. A threshold shift is the vacuum step of a blank, which is the same stack with a layer of HfO₂, less this stack's.", "check_against_measurements": "This method missed its check: for six elements, differences between mean shifts were 0.32 V off, where 0.25 was allowed and predicting no change gives 0.44. That supports a large change's direction, and not its size. The other quantities are unchecked. No measured shift was compared for Zr.", "limits": "There is no silicon channel, gate metal or fixed charge, and the layer was put at the interface by hand. The potentials have no explicit long-range electrostatics. PET-MAD's energies favour large dipoles more than r²SCAN's do, so it probably exaggerates differences between layers. The slab's free faces can set its gap. The melt's height is fixed by an assumed volume for each oxide, which the added thickness mostly repeats.", "note": "This is one small glass. Its step scatters from glass to glass by 0.6 to 1.2 V, depending on the layer, so only the mean of many is a prediction. A state's shares are as the DFT code divides it among the atoms, and another division would give other shares.", "zero_of_the_shifts": "The blank only adds HfO₂ to HfO₂, which should shift nothing, yet its vacuum step lies 0.26 ± 0.05 V from that of the stack with no layer, for an unknown cause. So the zero of these shifts is unsure by about that much, and those from the blank were mostly more negative than the measured ones. This layer's mean shift is negative from the blank and positive from the stack with no layer, so the calculation doesn't show which way it moves a threshold.", "threshold_shift_of_all_cells_V": {"mean": -0.126, "standard_error": 0.059, "cells": 127, "mean_from_the_stack_with_no_layer": 0.139}, "r2SCAN": {"vacuum_step_hafnia_less_silica_eV": -2.251, "slab_gap_eV": 3.481, "highest_filled_state_shares": {"O": 0.95, "Si": 0.01, "Hf": 0.0, "Zr": 0.03, "Ta": 0.0}, "lowest_empty_state_shares": {"O": 0.37, "Si": 0.0, "Hf": 0.08, "Zr": 0.03, "Ta": 0.51}, "threshold_shift_V": 0.659, "largest_force_left_eV_per_angstrom": 0.057, "dopants": {"Ta": {"effective_coordination_number": 5.22, "oxygen_bond_angstrom": 1.957, "share_of_its_oxygens_on_Si": 0.18, "share_of_its_oxygens_on_Hf": 0.55}, "Zr": {"effective_coordination_number": 4.75, "oxygen_bond_angstrom": 2.048, "share_of_its_oxygens_on_Si": 0.2, "share_of_its_oxygens_on_Hf": 0.64}}, "Si_O_Si_bridges": 44, "oxygens_on_one_Si": 8, "O_O_bonds": 0}, "structure_from_the_learned_potentials": {"cell_angstrom": [10.5, 10.5, 29.0], "elements": "O O O Si O Si O Si O O O Si Si O Si O Si O O Si O O O Si Si O O O Si Si O Si O Si O Si O Si O Si O O Si O Si O O O O Si O O O O O O O O O O Si O Si O Si O O O O O Si O O O O O Hf O Hf Hf Hf Hf O O O O Hf O O Hf O O Hf O O Hf O O Hf O O O Hf O O O O Hf O Hf Hf O O O Hf O Hf O Hf O Hf O O Hf O O O O O O O O O O Hf Hf O Hf O Hf O O Hf O Zr O Zr Zr Zr O Ta Ta Zr Zr O O O O O O O O O O O O O O O", "tags": "0001011001011100000101101101110001101010100110110100101011000011010100011111211122112121222222122211211121212212221112121112222121121121221221121111111111111111111111111", "positions_angstrom": [[5.747, 2.725, 7.497], [1.735, 3.892, 5.528], [0.318, 4.396, 7.675], [6.311, 2.938, 9.002], [6.294, 5.914, 7.357], [3.902, 2.609, 10.813], [0.868, 3.822, 10.177], [0.259, 4.372, 6.047], [9.318, 0.576, 5.266], [8.418, 5.399, 12.384], [5.131, 6.697, 5.261], [10.293, 8.588, 11.546], [0.445, 5.027, 9.191], [0.955, 1.809, 12.114], [8.843, 1.992, 5.927], [10.344, 5.91, 5.644], [7.461, 5.685, 8.459], [9.013, 8.357, 5.906], [1.593, 8.544, 7.63], [6.398, 10.319, 13.599], [6.5, 4.325, 5.306], [7.16, 8.968, 14.076], [9.888, 10.133, 11.824], [5.953, 2.95, 5.908], [1.686, 7.892, 9.139], [4.825, 10.252, 14.026], [3.918, 0.04, 8.493], [9.676, 5.605, 10.003], [8.287, 2.012, 14.556], [4.319, 9.0, 8.882], [9.634, 3.344, 5.437], [9.035, 6.769, 6.108], [1.346, 0.962, 8.299], [10.349, 0.808, 12.803], [3.263, 3.569, 11.94], [6.416, 5.857, 5.727], [0.592, 8.534, 10.131], [2.049, 9.017, 6.148], [6.743, 1.483, 9.666], [10.226, 0.905, 8.33], [7.272, 6.334, 9.943], [4.352, 7.884, 7.6], [3.193, 3.701, 6.256], [1.498, 6.276, 9.069], [8.548, 6.23, 10.995], [0.735, 9.336, 5.29], [3.137, 8.311, 9.761], [1.91, 2.282, 15.288], [9.304, 1.963, 7.496], [5.926, 0.389, 10.631], [8.743, 6.346, 7.681], [9.842, 10.011, 7.603], [9.303, 1.839, 15.822], [4.4, 3.028, 5.343], [7.016, 1.033, 14.522], [3.531, 5.275, 6.737], [5.013, 3.423, 9.893], [2.575, 1.99, 10.09], [7.236, 1.981, 5.592], [2.794, 10.474, 6.255], [9.833, 9.723, 6.003], [7.792, 6.409, 5.153], [1.025, 2.254, 10.509], [5.6, 9.454, 9.826], [3.943, 6.858, 6.363], [10.208, 1.454, 9.879], [7.516, 4.09, 8.776], [8.928, 7.755, 11.367], [2.828, 7.73, 5.55], [3.059, 2.506, 7.378], [2.815, 0.906, 7.608], [4.658, 1.221, 11.214], [2.274, 8.012, 20.16], [3.744, 7.745, 15.199], [9.281, 8.99, 16.272], [2.271, 5.369, 20.14], [0.462, 5.587, 23.417], [7.528, 10.453, 18.214], [5.882, 9.339, 18.478], [0.39, 1.477, 19.723], [2.213, 8.252, 22.312], [7.461, 5.588, 23.417], [0.63, 2.936, 18.167], [9.161, 6.991, 14.575], [7.463, 6.84, 21.833], [2.195, 0.269, 19.829], [9.211, 8.251, 22.315], [3.749, 2.752, 18.357], [7.46, 4.116, 22.029], [5.709, 3.0, 22.319], [0.461, 9.366, 22.029], [9.21, 4.44, 23.844], [7.463, 0.336, 23.423], [7.459, 1.59, 21.841], [1.209, 6.995, 15.671], [0.462, 0.335, 23.423], [5.716, 9.688, 23.844], [2.212, 4.438, 23.846], [4.067, 9.54, 15.676], [0.506, 8.13, 18.297], [7.464, 9.369, 22.026], [5.648, 8.01, 20.029], [7.529, 6.546, 19.644], [3.843, 5.209, 18.078], [5.706, 1.632, 23.795], [5.704, 2.721, 20.16], [2.21, 6.88, 23.784], [0.559, 6.652, 19.665], [5.711, 6.883, 23.787], [3.96, 5.588, 23.415], [3.996, 1.293, 19.732], [3.958, 4.115, 22.027], [9.209, 9.687, 23.847], [9.213, 1.63, 23.795], [9.229, 9.252, 18.387], [9.195, 7.937, 20.121], [2.902, 6.4, 16.378], [2.209, 1.628, 23.798], [0.657, 1.028, 16.014], [5.709, 4.442, 23.841], [2.149, 9.36, 18.382], [2.041, 9.841, 16.247], [1.283, 5.485, 17.88], [2.209, 2.998, 22.322], [0.461, 6.839, 21.832], [3.962, 6.84, 21.831], [2.214, 9.686, 23.842], [4.068, 10.34, 18.026], [9.214, 6.881, 23.789], [3.536, 4.995, 15.072], [9.26, 2.721, 20.164], [0.461, 1.588, 21.84], [0.381, 0.241, 17.972], [4.576, 2.903, 14.028], [9.209, 3.0, 22.32], [3.952, 6.646, 19.703], [3.958, 1.589, 21.84], [5.714, 8.252, 22.312], [7.55, 7.889, 18.091], [3.964, 0.335, 23.422], [3.966, 9.368, 22.028], [5.737, 0.26, 19.954], [7.567, 1.369, 19.737], [0.461, 4.115, 22.03], [5.739, 3.962, 18.5], [5.665, 5.527, 19.923], [0.19, 8.34, 14.806], [5.693, 4.293, 14.894], [9.093, 4.036, 17.964], [3.52, 7.765, 17.946], [9.187, 5.085, 14.228], [2.258, 4.023, 18.712], [7.454, 7.859, 15.655], [2.738, 3.5, 13.888], [6.643, 6.118, 15.178], [0.342, 4.533, 13.837], [5.83, 9.0, 16.471], [7.355, 5.207, 18.134], [9.301, 4.745, 16.174], [9.122, 1.766, 13.19], [7.741, 3.567, 14.406], [0.361, 0.076, 14.212], [9.301, 0.178, 19.938], [9.417, 5.463, 19.478], [7.543, 2.71, 18.244], [5.643, 3.533, 16.577], [6.698, 10.489, 12.005], [2.112, 2.773, 20.244], [0.608, 8.1, 12.852]]}, "structure_after_r2SCAN": {"cell_angstrom": [10.5, 10.5, 29.0], "elements": "O O O Si O Si O Si O O O Si Si O Si O Si O O Si O O O Si Si O O O Si Si O Si O Si O Si O Si O Si O O Si O Si O O O O Si O O O O O O O O O O Si O Si O Si O O O O O Si O O O O O Hf O Hf Hf Hf Hf O O O O Hf O O Hf O O Hf O O Hf O O Hf O O O Hf O O O O Hf O Hf Hf O O O Hf O Hf O Hf O Hf O O Hf O O O O O O O O O O Hf Hf O Hf O Hf O O Hf O Zr O Zr Zr Zr O Ta Ta Zr Zr O O O O O O O O O O O O O O O", "tags": "0001011001011100000101101101110001101010100110110100101011000011010100011111211122112121222222122211211121212212221112121112222121121121221221121111111111111111111111111", "positions_angstrom": [[5.747, 2.725, 7.497], [1.735, 3.892, 5.528], [0.318, 4.396, 7.675], [6.353, 2.932, 8.971], [6.294, 5.914, 7.357], [3.97, 2.59, 10.725], [0.941, 3.818, 10.142], [0.259, 4.372, 6.047], [9.318, 0.576, 5.266], [8.528, 5.35, 12.311], [5.131, 6.697, 5.261], [10.345, 8.568, 11.464], [0.512, 5.026, 9.167], [1.13, 1.745, 11.997], [8.843, 1.992, 5.927], [10.344, 5.91, 5.644], [7.461, 5.685, 8.459], [9.013, 8.357, 5.906], [1.593, 8.544, 7.63], [6.608, 10.34, 13.432], [6.5, 4.325, 5.306], [7.382, 8.981, 13.855], [9.95, 10.11, 11.737], [5.953, 2.95, 5.908], [1.731, 7.87, 9.111], [5.032, 10.285, 13.832], [3.918, 0.04, 8.493], [9.747, 5.624, 9.962], [8.479, 2.027, 14.406], [4.331, 9.003, 8.864], [9.634, 3.344, 5.437], [9.035, 6.769, 6.108], [1.346, 0.962, 8.299], [10.49, 0.789, 12.659], [3.301, 3.586, 11.797], [6.416, 5.857, 5.727], [0.587, 8.505, 10.038], [2.049, 9.017, 6.148], [6.799, 1.465, 9.565], [10.226, 0.905, 8.33], [7.306, 6.325, 9.95], [4.352, 7.884, 7.6], [3.193, 3.701, 6.256], [1.586, 6.253, 9.041], [8.615, 6.224, 10.947], [0.735, 9.336, 5.29], [3.16, 8.317, 9.761], [2.137, 2.276, 15.153], [9.304, 1.963, 7.496], [5.991, 0.385, 10.529], [8.743, 6.346, 7.681], [9.842, 10.011, 7.603], [9.509, 1.848, 15.66], [4.4, 3.028, 5.343], [7.216, 1.041, 14.379], [3.531, 5.275, 6.737], [5.089, 3.433, 9.874], [2.663, 1.988, 9.97], [7.236, 1.981, 5.592], [2.794, 10.474, 6.255], [9.833, 9.723, 6.003], [7.792, 6.409, 5.153], [1.115, 2.243, 10.409], [5.644, 9.441, 9.764], [3.943, 6.858, 6.363], [10.23, 1.479, 9.868], [7.516, 4.09, 8.776], [8.974, 7.739, 11.363], [2.828, 7.73, 5.55], [3.059, 2.506, 7.378], [2.815, 0.906, 7.608], [4.723, 1.202, 11.136], [2.521, 7.992, 19.865], [3.952, 7.786, 14.929], [9.507, 9.013, 16.046], [2.534, 5.342, 19.868], [0.714, 5.574, 23.115], [7.753, 10.419, 17.948], [6.102, 9.314, 18.193], [0.635, 1.458, 19.442], [2.465, 8.238, 22.01], [7.713, 5.575, 23.115], [0.894, 2.899, 17.878], [9.395, 6.955, 14.436], [7.714, 6.827, 21.531], [2.436, 0.257, 19.562], [9.463, 8.238, 22.013], [3.991, 2.734, 18.048], [7.712, 4.103, 21.727], [5.96, 2.987, 22.017], [0.712, 9.353, 21.727], [9.462, 4.427, 23.542], [7.715, 0.322, 23.121], [7.711, 1.576, 21.539], [1.449, 6.934, 15.441], [0.713, 0.322, 23.121], [5.968, 9.675, 23.542], [2.463, 4.425, 23.544], [4.264, 9.568, 15.453], [0.74, 8.109, 18.022], [7.716, 9.356, 21.724], [5.896, 7.99, 19.752], [7.774, 6.525, 19.351], [4.093, 5.198, 17.792], [5.958, 1.619, 23.493], [5.936, 2.704, 19.863], [2.462, 6.867, 23.482], [0.811, 6.62, 19.369], [5.963, 6.87, 23.485], [4.212, 5.574, 23.113], [4.232, 1.285, 19.426], [4.21, 4.101, 21.725], [9.461, 9.674, 23.545], [9.465, 1.617, 23.493], [9.459, 9.237, 18.128], [9.427, 7.922, 19.832], [3.17, 6.425, 16.106], [2.461, 1.615, 23.496], [0.857, 1.035, 15.825], [5.961, 4.429, 23.539], [2.379, 9.334, 18.133], [2.202, 9.777, 15.991], [1.531, 5.485, 17.639], [2.461, 2.984, 22.02], [0.713, 6.826, 21.53], [4.214, 6.827, 21.53], [2.466, 9.672, 23.54], [4.279, 10.345, 17.732], [9.466, 6.868, 23.487], [3.764, 5.022, 14.825], [9.505, 2.721, 19.845], [0.713, 1.574, 21.538], [0.616, 0.207, 17.742], [4.738, 2.918, 13.781], [9.461, 2.987, 22.019], [4.211, 6.618, 19.418], [4.21, 1.576, 21.538], [5.966, 8.238, 22.011], [7.769, 7.864, 17.799], [4.215, 0.322, 23.12], [4.218, 9.354, 21.726], [5.956, 0.238, 19.663], [7.782, 1.34, 19.443], [0.713, 4.102, 21.728], [5.987, 3.948, 18.185], [5.914, 5.502, 19.629], [0.45, 8.35, 14.664], [5.899, 4.294, 14.585], [9.329, 3.98, 17.751], [3.8, 7.772, 17.689], [9.454, 5.062, 14.065], [2.515, 4.008, 18.42], [7.659, 7.843, 15.413], [2.875, 3.532, 13.732], [6.764, 6.154, 14.977], [0.609, 4.511, 13.637], [6.036, 9.002, 16.203], [7.617, 5.176, 17.862], [9.584, 4.699, 15.975], [9.302, 1.794, 13.037], [7.964, 3.581, 14.252], [0.538, 0.082, 14.052], [9.531, 0.176, 19.67], [9.662, 5.45, 19.219], [7.755, 2.673, 17.957], [5.877, 3.536, 16.276], [6.868, 10.544, 11.847], [2.374, 2.763, 19.945], [0.749, 8.091, 12.712]]}, "run_times": ["melt and quench of 2 cells with the learned potential PET-MAD, 64 runs (169 atoms): 3,575 to 5,745 s each on 4 vCPUs (AMD EPYC).", "r²SCAN relaxation, 128 runs (169 atoms): 101 to 1,097 s each on 16 vCPUs (AMD EPYC, Intel Xeon).", "HSE06 single point, 4 runs (169 atoms): 649 to 826 s each on 16 vCPUs (AMD EPYC, Intel Xeon)."]}